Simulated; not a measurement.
{"formula": "NiRhIr4", "space_group": "P4/mmm", "property": "optical response and colour of a metal", "method": {"name": "r²SCAN", "program": "dft", "known_error": "In our tests on 21 metals, its reflectance near 633 nm missed the measured one by 4 percentage points in the median, but by 19 to 28 in copper, TiN and AuAl₂, and in an earlier test by 38 in VN."}, "notes": ["The spectrum is that of independent particles, without local fields or spin–orbit coupling. The free electrons' damping isn't calculated, but taken as 0.1 eV. The transitions between bands are smeared by 0.1 eV, and their lifetimes, which would smooth peaks and dips, are left out.", "A reflectance is a flat surface's at normal incidence, and the colour is that of its mirror reflection in daylight. They and ε are means over polarisations. The film is free-standing and has that mean ε, and the sunlight is AM1.5G. The sphere is far smaller than the wavelength, and a value for a range is a mean over photon energy.", "The lowest plasmon is taken as the first energy at which ε₁ rises through zero with an ε₂ under 2, or under 5 if that zero is sharp."], "structure": {"cell": {"a": 2.701, "c": 11.131}, "sites": [["Ni", "1a", 0, 0, 0], ["Rh", "1d", 0.5, 0.5, 0.5], ["Ir", "2g", 0, 0, 0.3258], ["Ir", "2h", 0.5, 0.5, 0.157]], "relaxed_in": "r²SCAN", "starting_structure": "a calculated one from the Alexandria database"}, "values": {"unscreened_plasma_energy_of_free_electrons_eV": 8.05, "least_unscreened_plasma_energy_over_polarisations_eV": 7.43, "polarisation_of_plasmon_and_onset": "across c", "lowest_plasmon_eV": null, "interband_onset_eV": null, "reflectance_percent": {"450 nm": 74, "550 nm": 76, "633 nm": 77, "650 nm": 77}, "permittivity_at_633_nm": {"ε1": -27, "ε2": 36}, "interband_ε2": {"0.5 eV": 192, "0.75 eV": 115, "1 eV": 66, "1.25 eV": 51, "1.5 eV": 44, "2 eV": 35, "3 eV": 16, "5 eV": 5.2}, "plasmonic_quality_−ε1/ε2_at_633_nm": 0.73, "colour_CIELAB": {"L*": 90, "a*": 0, "b*": 2, "C*": 2}, "sunlight_absorbed_by_an_opaque_piece_percent": 20, "daylight_through_a_10_nm_film_percent": 10, "width_of_hyperbolic_range_eV": 0.0, "absorption_of_a_small_sphere_in_water_um2_per_um3": {"400 to 700 nm": 7.5, "700 to 1350 nm": 1.8}, "mean_interband_ε2_from_800_to_2500_nm": 85}, "ground_state": {"method": "r²SCAN", "program": "dft", "energy_above_hull_meV_per_atom": 30, "magnetic_order": "none"}, "notes_on_the_results": {"notes": ["The free electrons' plasma energy is 8.05 eV (8.3 across c and 7.4 along c). The plasmon is given for light polarised across c, where the crystal conducts best. That polarisation's ε₁ first rises through zero at 8.44 eV, but with an ε₂ of 3.3 that is too damped to count as a plasmon. With such a loss a zero counts only if its width is under a fifth of its energy, and this one's width is 4.32 eV. That polarisation has no plasmon up to 24 eV.", "For light polarised across c, the ε₂ of the transitions between bands is already over 1 at 0.3 eV, the lowest energy that is looked at, so no onset is given.", "At 633 nm, depending on the polarisation, it reflects 77% across c and 75% along c, a contrast of 2 points.", "The absorption of a small sphere of it in water has no strong, clear peak between 0.5 and 5 eV, but rises to 59 μm² per μm³ by 5 eV. The sphere's plasmon needs ε₁ near −3.5 and a small ε₂."]}, "run_times": {"this_property": ["r²SCAN single point with independent-particle optics (6 atoms, 726 k-points, 363-point k-mesh for the optics, 111 bands, k·p interpolation between the k-points): 69 s on 4 vCPUs (AMD EPYC)."]}}